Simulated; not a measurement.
{"formula": "Y2BiO2", "space_group": "I4/mmm", "property": "dilute substitutional solute", "of": {"solute": "Si"}, "method": {"name": "r²SCAN supercell, relaxed in a fixed cell and corrected for its strain", "program": "dft", "known_error": "In pure non-magnetic metals, plain r²SCAN missed 22 measured heats of solution by 0.13 eV on average and up to 0.5, 32 changes of volume by 0.6 Å³ and up to 3.8, with transition metals' the worst, and 18 bindings with a vacancy by 0.07 eV and up to 0.2, and all three heats at saturation were 0.3 to 0.7 eV too high; no compound was checked."}, "notes": ["One atom of Si took the place of one of Bi or Y or O in a supercell of 60 atoms that repeats every 10.9 Å, and the atoms were relaxed in the fixed cell. Each of three unlike sites was calculated.", "No site between the atoms was calculated. Each relaxation kept its starting symmetry, so a lower form with less would have been missed. Zero-point motion and the entropy of vibrations are left out.", "The values leave out spin–orbit coupling."], "values": {"replaces": "Bi", "heat_of_solution_from_its_element_eV": 0.8, "chemical_potential_of_the_replaced_atom_for_that_heat_from_its_element_eV": -0.93, "heat_of_solution_at_saturation_eV": 1.18, "change_of_volume_Å3_per_solute_atom": -4.7}, "structure": {"cell": {"a": 3.869, "c": 13.491}, "sites": [["Y", "4e", 0, 0, 0.3314], ["Bi", "2a", 0, 0, 0], ["O", "4d", 0, 0.5, 0.25]], "relaxed_in": "r²SCAN", "starting_structure": "a calculated one from the Materials Project"}, "ground_state": {"method": "r²SCAN", "program": "dft", "energy_above_hull_meV_per_atom": 0, "magnetic_order": "none"}, "notes_on_the_results": {"notes": ["Its heat of solution on Bi is 0.80 eV, counted from Si (space group Fd-3m). That is for the growth of the host that favours the solute most, with a chemical potential, counted from the element at 0 K, of −0.93 eV for Bi, in equilibrium with solid YBi from the Materials Project and solid Y₂O₃ from the Materials Project. It would be 1.91 eV on Y and 5.97 eV on O, in the growth that favours each. So those differences aren't site preferences. In a growth in which the host is poorest in Bi, the Si prefers the site of Bi to that of Y by 2.51 eV. In a growth in which the host is poorest in Y, the Si prefers the site of Bi to that of Y by 0.18 eV. In a growth in which the host is poorest in O, the Si prefers the site of Bi to that of Y by 2.51 eV. At saturation the heat on Bi is 1.18 eV, with chemical potentials, counted from the elements at 0 K, of −0.20 eV for Si and −0.75 eV for Bi, in equilibrium with solid Y₂O₃ from the Materials Project, solid Y₃Si₅ from our own calculations and solid YSi from the Materials Project. That heat depends on how stable solid Y₃Si₅ really is, for which only a predicted structure was used. The higher that is, the less dissolves.", "Relaxing moves the nearest atoms: 8 Y by 0.03 Å inwards on average; 4 Bi by 0.15 Å inwards on average; 8 O by 0.02 Å outwards on average. By the cell's stress and the host's bulk modulus, each atom of Si would shrink the crystal by 4.7 Å³, or 23% of a mean atom's volume. No moment was put on the solute."]}, "run_times": {"this_property": ["Choice of a supercell: 2 s on 16 vCPUs (AMD EPYC).", "r²SCAN single point, 7 runs: from 24 s (5 atoms, 1,728 k-points) to 3.2 min (60 atoms, 144 k-points) on 16 vCPUs (AMD EPYC), summing to 11 min.", "r²SCAN relaxation in a fixed cell, 6 runs (60 atoms, 16 k-points): from 26 s (4 steps) to 2.2 min (12 steps) on 16 vCPUs (AMD EPYC), summing to 6.5 min.", "Together these used 4.7 vCPU-hours.", "Its runs, timed or not, include those on the perfect crystal, but not any shared ones behind its elements' energies and its competing phases."]}}